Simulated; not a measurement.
{"formula": "ScCoH3", "space_group": "Cmcm", "property": "relaxed structure and formation energy", "method": {"name": "r²SCAN", "program": "dft", "known_error": "On compounds other than oxides and halides in our tests, it missed measured formation enthalpies by 0.06 eV per atom and volumes by 1.6% on average. Its competing phases and elements may have used any of our builds. Put on one zero, their energies agreed within 0.13 meV per atom in nine of ten, but about one magnetic run in fifty ended in another state."}, "notes": ["A learned potential took the relaxation's first steps, and DFT finished it. No distortion of lower symmetry was looked for, except any that an order of spins or orbitals brings, so the crystal may be unstable against one.", "The hull is built from a list of measured and predicted phases of these elements, in the same method. Most of those were relaxed by a learned potential and then loosely by DFT, which in a few left the potential's cell as it was.", "In our tests the cohesive energies of 22 transition metals missed by 0.4 eV per atom on average, and a compound carries its elements' errors in proportion.", "The formation energy leaves out zero-point energy, which matters with so much hydrogen.", "A label such as H1 counts that element's sites, in the structure's order.", "Our list of phases has no other structure of this formula, so none was compared.", "Its gap is called direct or indirect in the zone of the magnetic cell, which is twice as large as the crystal's primitive cell and folds its bands.", "r²SCAN can choose the wrong magnetic order, or give one to a crystal that really has none."], "caution": "Some of these results are doubtful; see the notes after them.", "structure": {"cell": {"a": 3.481, "b": 10.449, "c": 4.286}, "sites": [["Sc", "4c", 0, 0.1288, 0.25], ["Co", "4c", 0, 0.4198, 0.25], ["H", "4c", 0, 0.9237, 0.25], ["H", "8f", 0, 0.3141, 0.5041]], "relaxed_in": "r²SCAN", "before_relaxation": {"source": "a calculated one, made by putting other elements into a structure from the Materials Project or the Crystallography Open Database and relaxing it with the learned potential PET-OMat", "space_group": "Cmcm", "cell": {"a": 3.448, "b": 10.43, "c": 4.327}, "sites": [["Sc", "4c", 0, 0.1302, 0.25], ["Co", "4c", 0, 0.4195, 0.25], ["H", "4c", 0, 0.9235, 0.25], ["H", "8f", 0, 0.3132, 0.5034]]}}, "values": {"formation_energy_eV_per_atom": -0.504, "energy_above_hull_meV_per_atom": 0, "cohesive_energy_eV_per_atom": 3.66, "band_gap_eV": 0.19, "gap_is_direct": false, "least_direct_gap_eV": 0.53, "density_g_per_cm3": 4.56, "volume_Å3_per_atom": 7.79, "magnetic_order": "antiferromagnetic", "kind_of_order_is_decided_in_this_method": true, "net_moment_μB_per_formula_unit": 0.0, "dimensions_of_bonding": 3, "is_polar": false, "nearest_neighbours_Å": {"Co–H": 1.55, "Sc–H": 2.12}, "neighbours": {"Sc": "9 H at 2.12 to 2.22 Å, 7 Co (2 at 2.79, 4 at 2.81 and 1 at 3.04 Å) and 4 Sc (2 at 3.44 and 2 at 3.48 Å)", "Co": "4 H (2 at 1.55 and 2 at 1.74 Å), 2 Co at 2.72 Å and 7 Sc (2 at 2.79, 4 at 2.81 and 1 at 3.04 Å)", "H1": "2 Co at 1.74 Å (177° apart) and 3 Sc (1 at 2.14 and 2 at 2.21 Å)", "H2": "1 Co at 1.55 Å and 3 Sc (2 at 2.12 and 1 at 2.22 Å)"}, "lowest_mixture_of_other_formulas": [{"formula": "ScCoH4", "space_group": "Cmc2_1", "share_of_atoms": 0.6, "formation_energy_eV_per_atom": -0.441, "structure_is_by_analogy": true}, {"formula": "ScH2", "space_group": "Fm-3m", "share_of_atoms": 0.3, "formation_energy_eV_per_atom": -0.749, "structure_is_from": "the Materials Project"}, {"formula": "Co", "share_of_atoms": 0.1}], "energy_above_that_mixture_meV_per_atom": -15}, "notes_on_the_results": {"notes": ["Through its 9 H, Sc shares edges with 8 Sc and 5 Co, and corners with 2 Sc and 2 Co. Through its 4 H, Co shares edges with 5 Sc, and corners with 2 Sc and 2 Co (Co–H–Co 177°).", "The formation energy is relative to hcp Sc (ferromagnetic in r²SCAN, unlike the real metal; the moments lower that metal by about 40 meV per Sc atom), ferromagnetic fcc Co (lower in r²SCAN than its usual form) and H₂ molecules.", "The relaxed crystal is itself among the listed phases, one from Alexandria.", "Calculated moments can open a gap as narrow as this crystal's in one that is really a metal, as r²SCAN's do in TaSe₂, though a real gap may also be wider."]}, "run_times": {"relaxation_and_ground_state": ["r²SCAN single point, 7 runs (10 atoms): from 8 s (144 k-points, spin-polarised) to 21 s (576 k-points, spin-polarised, light settings) on 4 vCPUs (Intel Xeon), summing to 89 s.", "r²SCAN single point, 9 runs (spin-polarised): from 9 s to 17 s (both of those: 20 atoms, 288 k-points, light settings) on 16 vCPUs, summing to 99 s.", "r²SCAN relaxation, 8 runs: from 6 s (10 atoms, 480 k-points, spin-polarised, 7 steps) to 50 s (20 atoms, 288 k-points, spin-polarised, 2 steps) on 16 vCPUs, summing to 2.2 min.", "r²SCAN single point with band energies, 3 runs (20 atoms, 240 k-points, spin-polarised): from 9 s (bands at 15 k-points) to 29 s (bands at 229 k-points) on 16 vCPUs (Intel Xeon), summing to 52 s.", "Together these used 81 vCPU-minutes."]}}